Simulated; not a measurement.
{"formula": "FePt14Ga", "space_group": "Amm2", "property": "relaxed structure and formation energy", "method": {"name": "r²SCAN", "program": "our DFT code", "known_error": "On magnetic metals in our tests, it missed measured formation enthalpies by 0.08 eV per atom and volumes by 2% on average. Its competing phases and elements may have used any of our builds. Put on one zero, their energies agreed within 0.13 meV per atom in nine of ten, but about one magnetic run in fifty ended in another state."}, "notes": ["A learned potential took the relaxation's first steps, and DFT finished it. No distortion of lower symmetry was looked for, except any that an order of spins or orbitals brings, so the crystal may be unstable against one.", "The values with spin–orbit coupling rest on a further run, with no atom moved and the spins started along c. All the others leave it out. In our tests on six compounds, our DFT code and VASP differed by 0.01 eV per atom on average in the coupling's effect on the formation energy.", "The hull is built from a list of measured and predicted phases of these elements, in the same method. Most of those were relaxed by a learned potential and then loosely by DFT, which in a few left the potential's cell as it was.", "In our tests the cohesive energies of 22 transition metals missed by 0.4 eV per atom on average, and a compound carries its elements' errors in proportion.", "The states at the Fermi level are averaged over about 0.1 eV.", "A label such as Pt1 counts that element's sites, in the structure's order.", "The formation energy is relative to ferromagnetic bcc Fe, fcc Pt and α-Ga.", "Our list of phases has no other structure of this formula, so none was compared.", "r²SCAN puts the magnetic metals Cr, Fe and Co too low in energy beside many of their compounds, so one that has been made can seem unstable, most of all where that element is among its competing phases. In our tests, the formation energies of CoSb, Co₂P, Zr₂Co, HfCo₂, FeGe, FeSi and Cr₃Si lay about 0.1 to 0.2 eV per atom above measured ones, but those of Pt's alloys with Cr or Fe (CrPt₃, FePt, FePt₃ and Fe₃Pt) lay about as far below.", "r²SCAN can give a metal moments that are too large, or that the real one lacks, and can choose the wrong order."], "caution": "Some of these results are doubtful; see the notes after them.", "values": {"formation_energy_eV_per_atom": -0.144, "energy_above_hull_meV_per_atom": 70, "cohesive_energy_eV_per_atom": 5.58, "band_gap_eV": 0.0, "states_at_fermi_level_per_eV_per_atom": 0.89, "unenhanced_sommerfeld_coefficient_mJ_per_K2_per_mol_of_atoms": 2.09, "density_g_per_cm3": 19.52, "volume_Å3_per_atom": 15.19, "magnetic_order": "antiferromagnetic", "kind_of_order_is_decided_in_this_method": true, "net_moment_μB_per_formula_unit": 0.0, "formation_energy_with_spin_orbit_eV_per_atom": -0.128, "band_gap_with_spin_orbit_eV": 0.0, "states_at_fermi_level_with_spin_orbit_per_eV_per_atom": 0.9, "dimensions_of_bonding": 3, "is_polar": true, "nearest_neighbours_Å": {"Pt–Ga": 2.62, "Fe–Pt": 2.63, "Pt–Pt": 2.72}, "neighbours": {"Fe": "10 Pt at 2.63 to 2.88 Å and 2 Ga at 2.75 Å [anticuboctahedron]", "Pt1": "12 Pt at 2.73 to 3.18 Å", "Pt2": "12 Pt (10 at 2.74 to 2.85 and 2 at 3.20 Å)", "Pt3": "11 Pt (10 at 2.73 to 2.76 and 1 at 3.20 Å) and 1 Fe at 2.88 Å", "Pt4": "11 Pt (10 at 2.72 to 2.75 and 1 at 3.18 Å) and 1 Ga at 2.95 Å", "Pt5": "2 Fe at 2.63 and 2.86 Å, 2 Ga at 2.68 and 2.81 Å and 8 Pt at 2.73 to 2.87 Å [anticuboctahedron]", "Pt6": "10 Pt at 2.72 to 2.76 Å", "Pt7": "1 Ga at 2.62 Å, 1 Fe at 2.64 Å and 9 Pt at 2.74 to 2.87 Å", "Ga": "10 Pt at 2.62 to 2.95 Å and 2 Fe at 2.75 Å [anticuboctahedron]"}, "lowest_mixture_of_other_formulas": [{"formula": "FePt8", "space_group": "I4/mmm", "share_of_atoms": 0.562, "formation_energy_eV_per_atom": -0.168, "structure_is_from": "Alexandria"}, {"formula": "Pt3Ga", "space_group": "P4/mbm", "share_of_atoms": 0.25, "formation_energy_eV_per_atom": -0.48, "structure_is_from": "the Materials Project"}, {"formula": "Pt", "share_of_atoms": 0.188}], "energy_above_that_mixture_meV_per_atom": 70}, "structure": {"cell": {"a": 9.307, "b": 5.5, "c": 9.496}, "sites": [["Fe", "2a", 0, 0, 0], ["Pt", "2b", 0.5, 0, 0.0881], ["Pt", "2b", 0.5, 0, 0.5889], ["Pt", "4c", 0.247, 0, 0.8175], ["Pt", "4c", 0.2494, 0, 0.3154], ["Pt", "4d", 0, 0.2479, 0.2643], ["Pt", "4e", 0.5, 0.25, 0.3396], ["Pt", "8f", 0.2325, 0.2503, 0.066], ["Ga", "2a", 0, 0, 0.5069]], "relaxed_in": "r²SCAN", "before_relaxation": {"source": "a calculated one from the Alexandria database", "space_group": "Amm2", "cell": {"a": 9.203, "b": 5.596, "c": 9.632}, "sites": [["Fe", "2a", 0, 0, 0], ["Pt", "2b", 0.5, 0, 0.1531], ["Pt", "2b", 0.5, 0, 0.6545], ["Pt", "4c", 0.2459, 0, 0.832], ["Pt", "4c", 0.2496, 0, 0.3296], ["Pt", "4d", 0, 0.2487, 0.2615], ["Pt", "4e", 0.5, 0.2498, 0.4051], ["Pt", "8f", 0.2353, 0.25, 0.0785], ["Ga", "2a", 0, 0, 0.5056]]}}, "notes_on_the_results": {"notes": ["The crystal's relaxation moved far from the starting structure."]}, "run_times": {"relaxation_and_ground_state": ["The learned potential PET-OMat, first guess at the structure, which DFT may not use (16 atoms): 13 s on 4 vCPUs (AMD EPYC).", "Our DFT code, r²SCAN single point, 2 runs (16 atoms): 47 s (48 k-points, spin-polarised) and 76 s (180 k-points, light settings) on 4 vCPUs (Intel Xeon).", "Our DFT code, r²SCAN single point, 9 runs (spin-polarised): from 11 s (16 atoms, 180 k-points, light settings) to 4.4 min (32 atoms, 320 k-points) on 16 vCPUs, summing to 13 min.", "Our DFT code, r²SCAN relaxation, 2 runs (spin-polarised): 90 s (32 atoms, 90 k-points, 6 steps) and 2.1 min (16 atoms, 180 k-points, 9 steps) on 16 vCPUs.", "Our DFT code, r²SCAN single point with band energies (32 atoms, 320 k-points, bands at 111 k-points, spin-polarised): 5.2 min on 16 vCPUs (Intel Xeon).", "Our DFT code, r²SCAN single point with density of states (32 atoms, 54 k-points, 432-point k-mesh for the density of states, spin-polarised): 2.7 min on 16 vCPUs (Intel Xeon).", "Our DFT code, r²SCAN+SOC single point with density of states (32 atoms, 54 k-points, 432-point k-mesh for the density of states): 9.9 min on 16 vCPUs (Intel Xeon).", "Together these used 9.4 vCPU-hours."]}}